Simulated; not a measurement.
{"formula": "TiTaC2", "space_group": "P4/mmm", "property": "phonon-limited electrical resistivity", "method": {"name": "Harmonic phonons and their coupling to the electrons by linear response in PBEsol, with spin–orbit coupling, and then the Boltzmann equation, whose result our own script scales to the converged plasma energy", "program": "dft", "known_error": "In our tests on 16 heavy metals it gave 0.6 to 1.3 times the measured resistivities, and typically 0.85 times."}, "notes": ["The resistivity is the ordered model's. Scattering by disorder is left out, and can far outweigh the phonons', so the disordered alloy's may be many times higher.", "The mesh of phonons stands for a supercell 12 Å wide. The electrons' smearing of 0.4 eV, with which the phonons were calculated, can hide a weak charge-density wave.", "The resistivity that is given without an axis is the inverse of the conductivity's mean over directions, the mean free path is a mean too, and the plasma energy a root mean square.", "In our tests on 19 superconductors, which were without spin–orbit coupling, λ in PBEsol missed the value inferred from experiment by a factor of 1.4 on average.", "It's in PBEsol since the DFT code's linear response in r²SCAN doesn't take spin–orbit coupling."], "caution": "Some of these results are doubtful; see the notes after them.", "values": {"resistivity_300K_microohm_cm": 14, "resistivity_by_axis_300K_microohm_cm": {"a": 14, "c": 13}, "resistivity_rise_300K_percent_per_K": 0.47, "resistivity_77K_microohm_cm": 1.1, "resistivity_of_8nm_wire_along_best_of_three_axes_300K_microohm_cm": 18, "current_weighted_mean_free_path_300K_nm": 7.1, "drude_lifetime_300K_fs": 9.2, "electronic_thermal_conductivity_by_wiedemann_franz_300K_W_per_m_K": 53, "plasma_energy_eV": 6.2, "plasma_energy_by_axis_eV": {"a": 6.2, "c": 6.3}, "root_mean_square_fermi_speed_1e6_m_per_s": 0.73, "states_of_both_spins_at_fermi_level_per_eV_per_atom": 0.29, "electron_phonon_coupling_lambda": 0.48, "transport_electron_phonon_coupling": 0.6, "phonon_energy_below_which_half_of_the_transport_coupling_lies_meV": 34, "phonon_energy_below_which_half_of_the_resistivity_at_77K_lies_meV": 19}, "structure": {"cell": {"a": 3.115, "c": 4.391}, "sites": [["Ti", "1a", 0, 0, 0], ["Ta", "1d", 0.5, 0.5, 0.5], ["C", "1b", 0, 0, 0.5], ["C", "1c", 0.5, 0.5, 0]], "relaxed_in": "r²SCAN", "starting_structure": "an ordered model of a disordered alloy, made by putting other elements into a structure from the Materials Project or the Crystallography Open Database and relaxing it with the learned potential PET-OMat"}, "ground_state": {"method": "r²SCAN", "program": "dft", "energy_above_hull_meV_per_atom": 0, "magnetic_order": "none"}, "notes_on_the_results": {"notes": ["The values aren't for the structure given, but for the one to which it relaxes again in PBEsol without spin–orbit coupling, where its volume is 1.8% smaller.", "In μΩ cm, the resistivity is 1207 times the transport coupling, λ_tr, over the square of the plasma energy in eV, times 0.78 for how fully 300 K excites the phonons, and times 0.95 for the rest: the current favours the states that scatter least, and the bands change within kT of the Fermi level. The rise with temperature and the value at 77 K are by Ziman's formula, which at 77 K lay 10 to 80% above the full Boltzmann equation in our tests.", "The wire is a square one along c, the best of three directions at right angles, whose walls scatter every electron diffusely. Wires in other directions may differ: in our two tests on cubic metals, they gave up to 7% more in NiAl, and about twice as much in ReO₃.", "The mean free path isn't scaled to the converged plasma energy, and its convergence with the mesh for the Fermi surface wasn't checked. With an eighth of the points on the mesh for the Fermi surface, the resistivity comes out within 1%, and the wire's differs by 1%. The full mesh's density of states is within 3% of the converged one. The phonons' own mesh wasn't refined."]}, "run_times": {"this_property": ["PBEsol single point (4 atoms, 192 k-points): 4 s on 4 vCPUs (AMD EPYC).", "PBEsol relaxation, 2 runs (4 atoms): 8 s (864 k-points, 5 steps) and 20 s (4,840 k-points, 6 steps) on 4 vCPUs.", "PBEsol+SOC DFPT electron–phonon coupling with its ground state, Boltzmann resistivity and Eliashberg equations (4 atoms, 864 k-points, 32-point q-mesh, 16,384-point fine k- and q-mesh): 21 min on 60 vCPUs (Intel Xeon).", "Together these used 21 vCPU-hours."]}}